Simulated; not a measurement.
{"formula": "TiV", "space_group": "Pm", "property": "magnetic moments under pressure", "method": {"name": "r²SCAN, from cells of slightly less and more volume with the shape and atoms relaxed, at 0 K", "program": "dft", "known_error": "In our tests of r²SCAN on three strongly magnetic metals, the net moment's fall with pressure was within 12% of the measured one in two of them, but three times too small in YFe₂, and in 29 crystals whose d ln m/d ln V was 1 or more, another meta-GGA found no magnetic order in half, and typically differed by a factor of two in the rest."}, "notes": ["r²SCAN can give V, Cr or Mn moments that are too large, or that the real metal lacks, and may then make it far too soft. In one test, on ten metals in which a third or more of the atoms were of those elements and had at least 1 μB, three bulk moduli were 24 to 43% below the measured ones, and the rest within 18%.", "The remaining notes are on the crystal's structure and ground state.", "A non-collinear magnetic order, of which none was calculated, may be lower.", "r²SCAN can give a metal moments that are too large, or that the real one lacks, and can choose the wrong order.", "r²SCAN's large moments on V made several metals' volumes over 5% too large in our tests."], "values": {"log_moment_slope_with_log_volume": 1.84, "hydrostatic_bulk_modulus_GPa": 111}, "structure": {"cell": {"a": 5.261, "b": 4.494, "c": 6.879, "beta": 101.66}, "sites": [["Ti", "1a", 0, 0, 0], ["Ti", "1a", 0.1856, 0, 0.42], ["Ti", "1a", 0.5732, 0, 0.1915], ["Ti", "1b", 0.6761, 0.5, 0.9022], ["Ti", "1b", 0.8663, 0.5, 0.3294], ["V", "1a", 0.3814, 0, 0.8015], ["V", "1a", 0.7805, 0, 0.6094], ["V", "1b", 0.0875, 0.5, 0.7145], ["V", "1b", 0.2769, 0.5, 0.1085], ["V", "1b", 0.4684, 0.5, 0.5137]], "relaxed_in": "r²SCAN", "starting_structure": "a calculated one from the Open Quantum Materials Database"}, "ground_state": {"method": "r²SCAN", "program": "dft", "energy_above_hull_meV_per_atom": 34, "magnetic_order": "antiferromagnetic"}, "notes_on_the_results": {"notes": ["With 2% less and more volume (steps of 0.02 in ln V), and the shape and atoms relaxed, in the same magnetic order, the pressure changes by +2.29 and −2.14 GPa, which is a bulk modulus of 111 GPa. Each 1% of volume changes a by 0.32%, b by 0.33% and c by 0.33%, and the angles too.", "The integral of the spin density's size, which is 1.37 μB per atom, changes by −3.77% when squeezed and by +3.60% when stretched, so d ln m/d ln V is 1.84."]}, "run_times": {"this_property": ["r²SCAN relaxation in a fixed cell, 7 runs (20 atoms, 280 k-points, spin-polarised): from 1.8 min (2 steps) to 11 min (5 steps) on 16 vCPUs (Intel Xeon), summing to 32 min."]}}